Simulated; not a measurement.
{"formula": "Co3GeN", "space_group": "Cmcm", "property": "magnetic moments under pressure", "method": {"name": "r²SCAN, from cells of slightly less and more volume with the shape and atoms relaxed, at 0 K", "program": "dft", "known_error": "In our tests of r²SCAN on three strongly magnetic metals, the net moment's fall with pressure was within 12% of the measured one in two of them, but three times too small in YFe₂, and in 29 crystals whose d ln m/d ln V was 1 or more, another meta-GGA found no magnetic order in half, and typically differed by a factor of two in the rest."}, "notes": ["The remaining notes are on the crystal's structure and ground state.", "r²SCAN can give a metal moments that are too large, or that the real one lacks, and can choose the wrong order.", "r²SCAN puts the magnetic metals Cr, Fe and Co too low in energy beside many of their compounds, so this crystal's energy above the hull may be too high."], "caution": "The crystal's structure or ground state is in some doubt; see the notes after the results.", "structure": {"cell": {"a": 2.738, "b": 10.195, "c": 7.367}, "sites": [["Co", "4c", 0, 0.0283, 0.25], ["Co", "8f", 0, 0.3658, 0.0293], ["Ge", "4c", 0, 0.7479, 0.25], ["N", "4a", 0, 0, 0]], "relaxed_in": "r²SCAN", "starting_structure": "a calculated one from the Open Quantum Materials Database"}, "values": {"log_moment_slope_with_log_volume": 2.61, "hydrostatic_bulk_modulus_GPa": 195}, "ground_state": {"method": "r²SCAN", "program": "dft", "energy_above_hull_meV_per_atom": 123, "magnetic_order": "ferrimagnetic"}, "notes_on_the_results": {"notes": ["With 2% less and more volume (steps of 0.02 in ln V), and the shape and atoms relaxed, in the same magnetic order, the pressure changes by +4.09 and −3.69 GPa, which is a bulk modulus of 195 GPa. Each 1% of volume changes a by 0.39%, b by 0.39% and c by 0.22%.", "The integral of the spin density's size, which is 0.63 μB per atom, changes by −5.23% when squeezed and by +5.22% when stretched, so d ln m/d ln V is 2.61.", "The remaining notes are on the crystal's structure and ground state.", "In its magnetic order, a distortion shifts atoms by up to 0.04 Å, which is averaged out in the structure that is given."]}, "run_times": {"this_property": ["r²SCAN relaxation in a fixed cell, 8 runs (10 atoms, 864 k-points, spin-polarised): from 23 s (2 steps) to 2.3 min (6 steps) on 16 vCPUs, summing to 6.8 min."]}}